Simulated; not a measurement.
{"material": "CoSi₂ on GaN(000-1)", "family": "contacts to nitride semiconductors", "design": {"semiconductor": "GaN", "face": "(000-1)", "contact": "CoSi2"}, "name": "CoSi₂ on GaN(000-1)", "semiconductor": "GaN", "semiconductor_face": "(000-1)", "contact": "CoSi2", "contact_structure": "fluorite type", "contact_space_group": "Fm-3m", "spin": "none, so any magnetic order is left out", "terminating_element": null, "segregated_element": null, "method": "Periodic cells of alternating semiconductor and contact, each with two interfaces and its own orientation of the contact, which takes the strain. The learned potential PET-MAD chose each cell's endings and arrangement. Our DFT code then relaxed all but the semiconductor's middle in r²SCAN (PAW, 480 eV). A barrier joins r²SCAN's Fermi level to the bulk's HSE06 band edges through the electrostatic potential in that middle, with spin–orbit coupling in the valence edge. It is the named face's, and the interface energy is the mean of that face's and the opposite one's. The interface energy is against the bulk semiconductor and the strained contact, whose strain energy is the learned potential's, at the chemical potentials given, which are in the middle of any range that is left free, and against the pure element for any added atoms. That with no reservoir has each cell at the potentials that favour it least, of those that the two crystals allow. A relaxation has settled once its forces are under 0.12 eV/Å and the next step promises under 0.03 eV, or once they are under 0.35 eV/Å and two steps have gained under 0.03 eV.", "check_against_measurements": {"summary": "This method failed its comparison with measurements on such contacts. Against published electron barriers of 13 contacts on GaN and AlN, it was 1.16 eV off (root mean square), though studies of n-type and p-type layers differ by more than that among themselves. Within one study, the difference between two contacts was 1.00 eV off, which is worse than the 0.42 eV of predicting none. AlGaN₂, BN, most compounds and interface energies are unchecked. That comparison came before the search was made to favour stoichiometric faces, and a rerun of most of its cases was still worse than predicting none. The calculated gaps of GaN and AlN are 3.15 and 5.61 eV, against a measured 3.43 (Liu et al., MRS Proceedings) and 6.02 (Physical Review B 82, 075208, 2010). So these values are this method's, and aren't known to be a real contact's.", "properties": {}}, "notes": ["on this polar face the barrier is rough, as the potential's slope in the semiconductor's middle is followed in a straight line to the face", "every interface is clean and at 0 K; the search lets the outer 3 to 4 Å of each crystal mix, which for a reactive metal can take up most or all of the contact, as that may be only 11 Å thick", "the search is short and can miss the lowest arrangement, and the barriers have no image lowering or band bending", "the k-mesh is shifted to leave out the zone's centre, so states at a band's very edge aren't sampled; a negative barrier means that the Fermi level lies in the band, and its size is rough", "VASP supplied the band edges' small steps from the k-mesh to the true extrema, and the spin–orbit shift", "in choosing the cells, any more or less N than a stoichiometric face has was priced at whichever end of the semiconductor's range of chemical potentials favours it least", "the search could add or remove outer atoms, so the element that meets the contact needn't be the one that usually ends this face"], "caution": "Some of these results are doubtful; see the notes after them.", "electron_barrier_eV": 0.3, "hole_barrier_eV": 2.85, "hse06_band_gap_eV": 3.15, "interface_energy_J_per_m2": 1.85, "interface_energy_with_no_reservoir_J_per_m2": 2.0, "values_are": "means over the cells", "cells_without_a_result": 0, "barrier_standard_error_eV": 0.25, "barrier_standard_error_is": "from these cells' scatter", "chemical_potentials_against_the_elements_eV": {"Ga": -0.65, "N": -0.65, "Co": -0.62, "Si": -0.31}, "cells": [{"contact_face": "(100)", "contact_strains_percent": [3.9, -0.0], "area_angstrom2": 44.0, "formula": "Co16Ga45N45Si35", "electron_barrier_eV": 0.05, "hole_barrier_eV": 3.1, "interface_energy_J_per_m2": 1.55, "rough_electron_barrier_at_the_opposite_face_eV": 1.17, "k_mesh": [6, 4, 1], "largest_force_eV_per_angstrom": 0.111, "relaxation_settled": true, "thickest_mixed_layer_angstrom": 0.0, "contact_atoms": 51, "contact_atoms_over_3.6_angstrom_from_the_semiconductors": 36, "structure_from_the_learned_potential": {"lattice_angstrom": [[4.783, 2.761, 0.0], [-6.377, 5.523, 0.0], [-0.101, 3.169, 38.725]], "species": ["Si", "Si", "Si", "Si", "Si", "Si", "Co", "Co", "Co", "Si", "Si", "Si", "Si", "Si", "Si", "Co", "Ga", "Ga", "Ga", "Ga", "Ga", "N", "N", "N", "N", "N", "Ga", "Ga", "Ga", "Ga", "Ga", "N", "N", "N", "N", "N", "Ga", "Ga", "Ga", "Ga", "Ga", "N", "N", "N", "N", "N", "Ga", "Ga", "Ga", "Ga", "Ga", "N", "N", "N", "N", "N", "Ga", "Ga", "Ga", "Ga", "Ga", "N", "N", "N", "N", "N", "Ga", "Ga", "Ga", "Ga", "Ga", "N", "N", "N", "N", "N", "Ga", "Ga", "Ga", "Ga", "Ga", "N", "N", "N", "N", "N", "Ga", "Ga", "Ga", "Ga", "Ga", "N", "N", "N", "N", "N", "Ga", "Ga", "Ga", "Ga", "Ga", "N", "N", "N", "N", "N", "Si", "Si", "Si", "Si", "Si", "Co", "Co", "Co", "Si", "Si", "Si", "Si", "Si", "Si", "Co", "Co", "Co", "Si", "Si", "Si", "Si", "Si", "Si", "Co", "Co", "Co", "Si", "Si", "Si", "Si", "Si", "Si", "Co", "Co", "Co"], "cartesian_positions_angstrom": [[-0.391, 6.851, -15.909], [0.958, 4.522, -15.911], [-0.132, 0.841, -15.897], [-1.473, 3.114, -15.893], [2.252, 2.225, -15.895], [-2.821, 5.454, -15.893], [-0.932, 4.984, -14.596], [-4.694, 5.97, -14.538], [2.825, 3.993, -14.54], [-0.318, 6.815, -13.376], [0.959, 4.593, -13.378], [-1.434, 3.128, -13.32], [-2.79, 5.471, -13.32], [-0.148, 0.77, -13.196], [2.202, 2.244, -13.197], [-3.291, 3.616, -12.13], [1.636, 2.741, -10.775], [0.005, 0.042, -10.773], [-1.54, 2.728, -10.684], [-3.187, 5.58, -10.685], [-0.043, 5.494, -10.593], [-3.17, 3.689, -10.04], [-1.604, 6.481, -10.061], [0.032, 3.648, -10.059], [1.592, 0.919, -10.052], [3.189, 3.675, -10.05], [1.588, 0.917, -8.096], [3.185, 3.673, -8.095], [0.012, 3.662, -8.087], [-1.602, 6.458, -8.087], [-3.183, 3.681, -8.058], [-0.006, 5.516, -7.484], [-3.189, 5.523, -7.47], [-1.591, 2.755, -7.469], [-0.002, 0.003, -7.461], [1.599, 2.752, -7.461], [-3.189, 5.524, -5.501], [-1.592, 2.758, -5.5], [-0.002, 5.52, -5.507], [0.001, 0.001, -5.5], [1.597, 2.76, -5.5], [-4.782, 6.442, -4.876], [-3.191, 3.679, -4.883], [-1.594, 6.441, -4.88], [3.189, 3.681, -4.876], [-0.0, 3.681, -4.88], [-4.783, 6.443, -2.917], [-3.188, 3.682, -2.917], [-1.594, 6.443, -2.917], [3.188, 3.682, -2.917], [0.0, 3.682, -2.917], [-3.188, 5.522, -2.277], [-1.594, 2.761, -2.277], [0.0, 5.522, -2.277], [0.0, 0.0, -2.277], [1.594, 2.761, -2.277], [-3.188, 5.522, -0.32], [-1.594, 2.761, -0.32], [0.0, 5.522, -0.32], [0.0, 0.0, -0.32], [1.594, 2.761, -0.32], [-4.783, 6.443, 0.32], [-3.188, 3.682, 0.32], [-1.594, 6.443, 0.32], [3.188, 3.682, 0.32], [0.0, 3.682, 0.32], [-4.783, 6.443, 2.277], [-3.188, 3.682, 2.277], [-1.594, 6.443, 2.277], [3.188, 3.682, 2.277], [0.0, 3.682, 2.277], [-3.188, 5.522, 2.917], [-1.594, 2.761, 2.917], [0.0, 5.522, 2.917], [0.0, 0.0, 2.917], [1.594, 2.761, 2.917], [-3.19, 5.528, 4.853], [-1.596, 2.765, 4.856], [-0.002, 5.53, 4.861], [0.005, 0.002, 4.86], [1.599, 2.759, 4.856], [-4.778, 6.443, 5.533], [-3.189, 3.694, 5.518], [-1.605, 6.445, 5.525], [3.192, 3.682, 5.512], [0.003, 3.682, 5.499], [0.002, 3.68, 7.421], [3.201, 3.679, 7.44], [-3.193, 3.71, 7.451], [-1.619, 6.444, 7.461], [-4.767, 6.441, 7.471], [-0.009, 5.526, 8.055], [-1.6, 2.762, 8.07], [1.597, 2.775, 8.105], [-6.36, 5.522, 8.13], [-3.197, 5.528, 8.218], [-0.028, 5.518, 9.957], [-1.607, 2.745, 9.984], [1.606, 2.821, 10.028], [-6.313, 5.515, 10.062], [-3.194, 5.525, 10.207], [-0.063, 3.711, 10.642], [3.251, 3.664, 10.678], [-3.212, 3.582, 10.714], [-1.553, 6.441, 10.762], [1.586, 1.04, 10.836], [-0.282, 3.681, 12.446], [3.513, 3.737, 12.468], [-3.424, 3.225, 12.5], [-1.139, 6.288, 12.552], [1.151, 1.562, 12.553], [1.633, 3.593, 13.597], [-2.016, 4.471, 13.716], [-5.948, 5.441, 13.8], [-3.946, 4.959, 14.972], [-2.626, 2.646, 15.031], [-1.613, 6.31, 15.057], [-0.206, 4.033, 15.043], [3.403, 3.089, 15.058], [1.133, 1.762, 15.063], [0.296, 5.866, 16.334], [-0.759, 2.177, 16.316], [-3.445, 6.794, 16.373], [-2.624, 2.641, 17.623], [1.074, 1.715, 17.651], [-1.559, 6.323, 17.636], [3.49, 3.115, 17.641], [-3.961, 4.933, 17.62], [-0.233, 4.023, 17.625], [-2.094, 4.472, 18.926], [1.62, 3.564, 18.929], [-5.818, 5.398, 18.94], [-0.237, 4.016, 20.23], [3.481, 3.095, 20.23], [-3.952, 4.937, 20.221], [1.096, 1.719, 20.228], [-1.566, 6.315, 20.228], [-2.627, 2.639, 20.231], [0.29, 5.861, 21.537], [-0.766, 2.168, 21.538], [-3.425, 6.776, 21.541]]}, "structure_relaxed_in_r2scan": {"lattice_angstrom": [[4.783, 2.761, 0.0], [-6.377, 5.523, 0.0], [-0.1, 3.204, 38.759]], "species": ["Si", "Si", "Si", "Si", "Si", "Si", "Co", "Co", "Co", "Si", "Si", "Si", "Si", "Si", "Si", "Co", "Ga", "Ga", "Ga", "Ga", "Ga", "N", "N", "N", "N", "N", "Ga", "Ga", "Ga", "Ga", "Ga", "N", "N", "N", "N", "N", "Ga", "Ga", "Ga", "Ga", "Ga", "N", "N", "N", "N", "N", "Ga", "Ga", "Ga", "Ga", "Ga", "N", "N", "N", "N", "N", "Ga", "Ga", "Ga", "Ga", "Ga", "N", "N", "N", "N", "N", "Ga", "Ga", "Ga", "Ga", "Ga", "N", "N", "N", "N", "N", "Ga", "Ga", "Ga", "Ga", "Ga", "N", "N", "N", "N", "N", "Ga", "Ga", "Ga", "Ga", "Ga", "N", "N", "N", "N", "N", "Ga", "Ga", "Ga", "Ga", "Ga", "N", "N", "N", "N", "N", "Si", "Si", "Si", "Si", "Si", "Co", "Co", "Co", "Si", "Si", "Si", "Si", "Si", "Si", "Co", "Co", "Co", "Si", "Si", "Si", "Si", "Si", "Si", "Co", "Co", "Co", "Si", "Si", "Si", "Si", "Si", "Si", "Co", "Co", "Co"], "cartesian_positions_angstrom": [[-0.378, 6.841, -15.928], [0.956, 4.508, -15.922], [-0.144, 0.82, -15.916], [-1.484, 3.101, -15.913], [2.251, 2.207, -15.928], [-2.838, 5.422, -15.9], [-0.937, 4.972, -14.608], [-4.699, 5.954, -14.566], [2.809, 3.987, -14.574], [-0.338, 6.805, -13.376], [0.954, 4.583, -13.374], [-1.433, 3.1, -13.328], [-2.8, 5.488, -13.327], [-0.15, 0.769, -13.217], [2.195, 2.238, -13.222], [-3.295, 3.618, -12.133], [1.648, 2.738, -10.811], [0.004, 0.063, -10.807], [-1.549, 2.744, -10.708], [-3.181, 5.572, -10.712], [-0.035, 5.504, -10.627], [-3.167, 3.695, -10.015], [-1.6, 6.489, -10.06], [0.035, 3.657, -10.059], [1.602, 0.921, -10.046], [3.19, 3.69, -10.044], [1.591, 0.92, -8.113], [3.185, 3.681, -8.112], [0.012, 3.667, -8.107], [-1.602, 6.463, -8.108], [-3.184, 3.685, -8.076], [-0.006, 5.52, -7.468], [-3.187, 5.527, -7.453], [-1.59, 2.762, -7.452], [-0.002, 0.008, -7.45], [1.599, 2.757, -7.449], [-3.188, 5.525, -5.508], [-1.592, 2.761, -5.508], [-0.003, 5.521, -5.515], [0.0, 0.003, -5.509], [1.596, 2.761, -5.509], [-4.782, 6.443, -4.86], [-3.19, 3.681, -4.866], [-1.593, 6.444, -4.863], [3.189, 3.683, -4.86], [0.001, 3.683, -4.863], [-4.783, 6.443, -2.917], [-3.188, 3.682, -2.917], [-1.594, 6.443, -2.917], [3.188, 3.682, -2.917], [0.0, 3.682, -2.917], [-3.188, 5.522, -2.277], [-1.594, 2.761, -2.277], [0.0, 5.522, -2.277], [0.0, 0.0, -2.277], [1.594, 2.761, -2.277], [-3.188, 5.522, -0.32], [-1.594, 2.761, -0.32], [0.0, 5.522, -0.32], [0.0, 0.0, -0.32], [1.594, 2.761, -0.32], [-4.783, 6.443, 0.32], [-3.188, 3.682, 0.32], [-1.594, 6.443, 0.32], [3.188, 3.682, 0.32], [0.0, 3.682, 0.32], [-4.783, 6.443, 2.277], [-3.188, 3.682, 2.277], [-1.594, 6.443, 2.277], [3.188, 3.682, 2.277], [0.0, 3.682, 2.277], [-3.188, 5.522, 2.917], [-1.594, 2.761, 2.917], [0.0, 5.522, 2.917], [0.0, 0.0, 2.917], [1.594, 2.761, 2.917], [-3.192, 5.527, 4.862], [-1.598, 2.762, 4.865], [-0.004, 5.528, 4.871], [0.004, -0.0, 4.87], [1.598, 2.756, 4.865], [-4.779, 6.442, 5.526], [-3.19, 3.692, 5.506], [-1.606, 6.443, 5.516], [3.192, 3.68, 5.504], [0.003, 3.68, 5.488], [0.003, 3.677, 7.427], [3.2, 3.676, 7.45], [-3.195, 3.707, 7.456], [-1.622, 6.441, 7.471], [-4.769, 6.44, 7.486], [-0.009, 5.522, 8.034], [-1.6, 2.762, 8.052], [1.597, 2.775, 8.095], [-6.363, 5.518, 8.114], [-3.198, 5.522, 8.201], [-0.024, 5.513, 9.952], [-1.603, 2.754, 9.983], [1.612, 2.828, 10.041], [-6.32, 5.509, 10.07], [-3.199, 5.516, 10.226], [-0.056, 3.708, 10.618], [3.256, 3.678, 10.649], [-3.219, 3.584, 10.69], [-1.554, 6.427, 10.725], [1.58, 1.035, 10.796], [-0.286, 3.672, 12.456], [3.532, 3.812, 12.466], [-3.427, 3.206, 12.518], [-1.157, 6.246, 12.538], [1.14, 1.555, 12.541], [1.648, 3.595, 13.577], [-2.033, 4.48, 13.706], [-5.95, 5.392, 13.758], [-3.957, 4.931, 15.008], [-2.638, 2.637, 15.05], [-1.566, 6.293, 15.072], [-0.209, 4.017, 15.041], [3.42, 3.1, 15.062], [1.112, 1.728, 15.05], [0.308, 5.843, 16.364], [-0.755, 2.176, 16.338], [-3.435, 6.786, 16.325], [-2.614, 2.629, 17.645], [1.098, 1.715, 17.649], [-1.573, 6.318, 17.636], [3.479, 3.095, 17.647], [-3.944, 4.937, 17.628], [-0.237, 4.013, 17.652], [-2.097, 4.477, 18.944], [1.626, 3.551, 18.951], [-5.811, 5.394, 18.937], [-0.234, 4.022, 20.249], [3.5, 3.103, 20.241], [-3.958, 4.95, 20.237], [1.084, 1.709, 20.252], [-1.565, 6.32, 20.252], [-2.631, 2.637, 20.259], [0.289, 5.876, 21.561], [-0.766, 2.172, 21.564], [-3.425, 6.79, 21.543]]}}, {"contact_face": "(111)", "contact_strains_percent": [-2.0, -2.0], "area_angstrom2": 35.2, "formula": "Co16Ga36N36Si30", "electron_barrier_eV": 0.55, "hole_barrier_eV": 2.6, "interface_energy_J_per_m2": 2.15, "rough_electron_barrier_at_the_opposite_face_eV": 0.61, "k_mesh": [6, 6, 1], "largest_force_eV_per_angstrom": 0.12, "relaxation_settled": true, "thickest_mixed_layer_angstrom": 0.0, "contact_atoms": 46, "contact_atoms_over_3.6_angstrom_from_the_semiconductors": 32, "structure_from_the_learned_potential": {"lattice_angstrom": [[6.377, 0.0, 0.0], [3.188, 5.523, 0.0], [0.002, -0.014, 39.465]], "species": ["Si", "Si", "Si", "Si", "Si", "Si", "Co", "Co", "Co", "Si", "Si", "Si", "Co", "Ga", "Ga", "Ga", "Ga", "N", "N", "N", "N", "Ga", "Ga", "Ga", "Ga", "N", "N", "N", "N", "Ga", "Ga", "Ga", "Ga", "N", "N", "N", "N", "Ga", "Ga", "Ga", "Ga", "N", "N", "N", "N", "Ga", "Ga", "Ga", "Ga", "N", "N", "N", "N", "Ga", "Ga", "Ga", "Ga", "N", "N", "N", "N", "Ga", "Ga", "Ga", "Ga", "N", "N", "N", "N", "Ga", "Ga", "Ga", "Ga", "N", "N", "N", "N", "Ga", "Ga", "Ga", "Ga", "N", "N", "N", "N", "Si", "Si", "Si", "Co", "Co", "Co", "Si", "Si", "Si", "Si", "Si", "Si", "Co", "Co", "Co", "Si", "Si", "Si", "Si", "Si", "Si", "Co", "Co", "Co", "Si", "Si", "Si", "Si", "Si", "Si", "Co", "Co", "Co"], "cartesian_positions_angstrom": [[5.84, 4.582, -16.141], [5.824, 0.905, -16.14], [2.648, 2.758, -16.138], [1.584, 0.905, -14.732], [4.771, 2.744, -14.66], [7.961, 4.586, -14.643], [5.826, 4.596, -13.82], [5.846, 0.905, -13.815], [2.642, 2.735, -13.812], [6.869, 2.773, -13.192], [3.7, 4.548, -13.186], [3.746, 0.914, -13.188], [1.586, 0.905, -12.378], [1.617, 2.751, -10.754], [6.363, 5.506, -10.743], [6.37, 0.015, -10.744], [4.785, 2.76, -10.503], [1.593, 0.916, -10.048], [6.4, 3.682, -10.075], [3.175, 3.691, -10.074], [4.777, 0.899, -10.072], [6.393, 3.685, -8.074], [3.175, 3.686, -8.074], [4.783, 0.902, -8.073], [1.594, 0.916, -8.073], [4.783, 2.758, -7.498], [3.188, -0.004, -7.468], [6.377, -0.004, -7.468], [1.595, 2.756, -7.467], [0.001, -0.001, -5.493], [1.595, 2.76, -5.492], [3.189, -0.001, -5.493], [4.784, 2.76, -5.505], [4.783, 0.921, -4.885], [6.375, 3.679, -4.885], [1.594, 0.919, -4.88], [3.191, 3.679, -4.885], [4.783, 0.92, -2.917], [6.377, 3.682, -2.917], [1.594, 0.92, -2.917], [3.188, 3.682, -2.917], [0.0, 0.0, -2.277], [1.594, 2.761, -2.277], [3.188, 0.0, -2.277], [4.783, 2.761, -2.277], [0.0, 0.0, -0.32], [1.594, 2.761, -0.32], [3.188, 0.0, -0.32], [4.783, 2.761, -0.32], [4.783, 0.92, 0.32], [6.377, 3.682, 0.32], [1.594, 0.92, 0.32], [3.188, 3.682, 0.32], [4.783, 0.92, 2.277], [6.377, 3.682, 2.277], [1.594, 0.92, 2.277], [3.188, 3.682, 2.277], [0.0, 0.0, 2.917], [1.594, 2.761, 2.917], [3.188, 0.0, 2.917], [4.783, 2.761, 2.917], [-0.002, 0.01, 4.86], [1.602, 2.765, 4.861], [3.186, -0.002, 4.86], [4.784, 2.765, 4.858], [4.774, 0.925, 5.512], [6.381, 3.676, 5.513], [1.594, 0.924, 5.514], [3.195, 3.693, 5.513], [6.391, 3.661, 7.449], [4.753, 0.928, 7.449], [3.205, 3.713, 7.45], [1.595, 0.926, 7.452], [6.36, 5.49, 8.104], [6.352, 0.039, 8.105], [1.636, 2.771, 8.104], [4.783, 2.766, 8.123], [6.297, 5.423, 10.037], [6.327, 0.131, 10.038], [1.728, 2.752, 10.037], [4.784, 2.769, 10.067], [1.596, 0.929, 10.7], [3.274, 3.832, 10.732], [4.617, 0.928, 10.731], [6.461, 3.544, 10.732], [3.995, 0.95, 12.45], [3.591, 4.363, 12.452], [6.756, 3.0, 12.451], [1.591, 0.933, 12.716], [7.968, 4.613, 13.45], [4.78, 2.772, 13.472], [5.785, 4.727, 13.91], [5.971, 0.927, 13.92], [2.586, 2.664, 13.933], [1.587, 0.907, 15.394], [7.962, 4.573, 15.621], [4.767, 2.73, 15.644], [2.612, 2.681, 16.272], [5.801, 4.632, 16.25], [5.899, 0.89, 16.26], [3.694, 4.549, 17.114], [3.741, 0.891, 17.112], [6.88, 2.766, 17.112], [2.639, 2.722, 18.599], [5.826, 4.588, 18.589], [5.849, 0.893, 18.592], [3.703, 4.567, 19.39], [3.72, 0.891, 19.388], [6.888, 2.746, 19.388], [1.584, 0.896, 20.197], [4.771, 2.734, 20.218], [7.962, 4.575, 20.22], [3.709, 4.571, 21.698], [3.714, 0.892, 21.698], [6.896, 2.737, 21.698], [1.583, 0.894, 22.504], [4.771, 2.733, 22.528], [7.961, 4.574, 22.531]]}, "structure_relaxed_in_r2scan": {"lattice_angstrom": [[6.377, 0.0, 0.0], [3.188, 5.523, 0.0], [0.163, -0.073, 39.667]], "species": ["Si", "Si", "Si", "Si", "Si", "Si", "Co", "Co", "Co", "Si", "Si", "Si", "Co", "Ga", "Ga", "Ga", "Ga", "N", "N", "N", "N", "Ga", "Ga", "Ga", "Ga", "N", "N", "N", "N", "Ga", "Ga", "Ga", "Ga", "N", "N", "N", "N", "Ga", "Ga", "Ga", "Ga", "N", "N", "N", "N", "Ga", "Ga", "Ga", "Ga", "N", "N", "N", "N", "Ga", "Ga", "Ga", "Ga", "N", "N", "N", "N", "Ga", "Ga", "Ga", "Ga", "N", "N", "N", "N", "Ga", "Ga", "Ga", "Ga", "N", "N", "N", "N", "Ga", "Ga", "Ga", "Ga", "N", "N", "N", "N", "Si", "Si", "Si", "Co", "Co", "Co", "Si", "Si", "Si", "Si", "Si", "Si", "Co", "Co", "Co", "Si", "Si", "Si", "Si", "Si", "Si", "Co", "Co", "Co", "Si", "Si", "Si", "Si", "Si", "Si", "Co", "Co", "Co"], "cartesian_positions_angstrom": [[5.744, 4.553, -16.23], [5.74, 0.87, -16.234], [2.556, 2.718, -16.22], [1.498, 0.866, -14.834], [4.679, 2.699, -14.765], [7.876, 4.541, -14.743], [5.73, 4.549, -13.89], [5.745, 0.878, -13.893], [2.564, 2.717, -13.848], [6.766, 2.742, -13.229], [3.599, 4.544, -13.246], [3.66, 0.877, -13.238], [1.507, 0.881, -12.551], [1.621, 2.698, -10.803], [6.344, 5.568, -10.775], [6.437, 0.027, -10.766], [4.823, 2.775, -10.614], [1.613, 0.925, -9.932], [6.426, 3.714, -10.099], [3.192, 3.675, -10.101], [4.81, 0.915, -10.094], [6.408, 3.697, -8.12], [3.19, 3.684, -8.122], [4.798, 0.913, -8.118], [1.607, 0.923, -8.034], [4.8, 2.767, -7.493], [3.216, -0.0, -7.446], [6.378, -0.009, -7.45], [1.607, 2.777, -7.446], [0.004, -0.002, -5.502], [1.604, 2.771, -5.5], [3.205, 0.001, -5.5], [4.794, 2.766, -5.525], [4.793, 0.929, -4.868], [6.383, 3.683, -4.867], [1.603, 0.923, -4.872], [3.203, 3.682, -4.867], [4.783, 0.92, -2.917], [6.377, 3.682, -2.917], [1.594, 0.92, -2.917], [3.188, 3.682, -2.917], [0.0, 0.0, -2.277], [1.594, 2.761, -2.277], [3.188, 0.0, -2.277], [4.783, 2.761, -2.277], [0.0, 0.0, -0.32], [1.594, 2.761, -0.32], [3.188, 0.0, -0.32], [4.783, 2.761, -0.32], [4.783, 0.92, 0.32], [6.377, 3.682, 0.32], [1.594, 0.92, 0.32], [3.188, 3.682, 0.32], [4.783, 0.92, 2.277], [6.377, 3.682, 2.277], [1.594, 0.92, 2.277], [3.188, 3.682, 2.277], [0.0, 0.0, 2.917], [1.594, 2.761, 2.917], [3.188, 0.0, 2.917], [4.783, 2.761, 2.917], [-0.008, 0.018, 4.869], [1.596, 2.772, 4.87], [3.179, 0.005, 4.869], [4.777, 2.772, 4.868], [4.766, 0.932, 5.503], [6.375, 3.685, 5.502], [1.588, 0.933, 5.506], [3.188, 3.702, 5.502], [6.375, 3.675, 7.455], [4.736, 0.938, 7.455], [3.189, 3.726, 7.454], [1.578, 0.941, 7.461], [6.341, 5.506, 8.09], [6.338, 0.052, 8.089], [1.618, 2.787, 8.088], [4.767, 2.779, 8.095], [6.266, 5.443, 10.044], [6.299, 0.146, 10.043], [1.697, 2.776, 10.043], [4.759, 2.783, 10.057], [1.564, 0.954, 10.671], [3.254, 3.844, 10.69], [4.594, 0.948, 10.691], [6.424, 3.572, 10.692], [4.043, 0.948, 12.451], [3.553, 4.311, 12.448], [6.7, 3.051, 12.446], [1.532, 1.004, 12.712], [7.966, 4.635, 13.467], [4.739, 2.778, 13.486], [5.76, 4.743, 13.944], [5.916, 0.963, 14.059], [2.558, 2.708, 14.051], [1.6, 0.886, 15.456], [8.014, 4.51, 15.675], [4.83, 2.669, 15.689], [2.666, 2.632, 16.374], [5.834, 4.608, 16.301], [5.936, 0.839, 16.381], [3.73, 4.502, 17.2], [3.786, 0.851, 17.202], [6.912, 2.741, 17.191], [2.707, 2.62, 18.687], [5.885, 4.512, 18.658], [5.926, 0.799, 18.689], [3.769, 4.481, 19.489], [3.784, 0.804, 19.489], [6.942, 2.685, 19.471], [1.635, 0.832, 20.302], [4.826, 2.663, 20.34], [8.017, 4.503, 20.346], [3.788, 4.46, 21.802], [3.797, 0.779, 21.802], [6.966, 2.639, 21.787], [1.662, 0.793, 22.602], [4.848, 2.627, 22.644], [8.037, 4.463, 22.652]]}}], "notes_on_the_results": {"notes": ["at electron barriers under 0.29 eV the Fermi level is inside r²SCAN's own conduction band, whose electrons may hold the barrier up", "the search could add or remove atoms at the chemical potentials given, as if from a reservoir, and the interface energy includes what that gained; had the two crystals been their only source, with pure elements left over, the same cells would give 2.00 J/m², or less if those elements reacted in turn"]}, "run_times": ["structure search with the learned potential PET-MAD, 2 runs (118 to 141 atoms): 574 to 783 s each on 16 vCPUs (AMD EPYC).", "r²SCAN relaxation in our DFT code, 2 runs (118 to 141 atoms): 220 to 253 s each on 16 vCPUs (AMD EPYC, Intel Xeon).", "r²SCAN single point in our DFT code (141 atoms): 726 s on 16 vCPUs (AMD EPYC).", "r²SCAN single point in our DFT code (118 atoms): 206 s on 16 vCPUs (Intel Xeon)."]}